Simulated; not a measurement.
{"formula": "K4NaHg3F12", "space_group": "Im-3m", "property": "Bader charges", "method": {"name": "r²SCAN, with Bader's analysis of the density", "program": "our DFT code", "known_error": "In our tests on over 100 crystals, our DFT code's and VASP's mean charges of an element differed by 0.01 e in the median, and by about 0.3 e at most, in perchlorates, where our DFT code's match a calculation with all the electrons."}, "notes": ["A Bader charge is not an oxidation state: in a salt it's usually smaller, and in an alloy it also counts how the atoms share the space.", "Our own script averages the atoms' charges, and gives any maximum of the density on a bond between two like atoms of a non-metal or metalloid to those atoms.", "Electrons between the atoms, as in an electride, count as an atom's unless the density has a maximum there.", "The values leave out spin–orbit coupling.", "The remaining notes are on the crystal's structure and ground state.", "Without a U, r²SCAN can turn an insulating oxide or halide with moments into a metal.", "r²SCAN can give a metal moments that are too large, or that the real one lacks, and can choose the wrong order."], "caution": "The crystal's structure or ground state is in some doubt; see the notes after the results.", "structure": {"cell": {"a": 8.882}, "sites": [["K", "8c", 0.25, 0.25, 0.25], ["Na", "2a", 0, 0, 0], ["Hg", "6b", 0, 0.5, 0.5], ["F", "12d", 0.25, 0, 0.5], ["F", "12e", 0.2546, 0, 0]], "relaxed_in": "r²SCAN", "starting_structure": "a calculated one from the Alexandria database"}, "values": {"mean_charges_e": {"K": 0.92, "Na": 0.9, "Hg": 1.4, "F": -0.73}, "mean_basin_volumes_Å3": {"K": 22.1, "Na": 7.8, "Hg": 16.4, "F": 17.1}}, "ground_state": {"method": "r²SCAN", "program": "our DFT code", "energy_above_hull_meV_per_atom": 36, "magnetic_order": "ferromagnetic"}, "notes_on_the_results": {"notes": ["The remaining notes are on the crystal's structure and ground state.", "The ground state's Fermi level lies about 0.3 eV below a gap of about 2.2 eV, with 1 hole between them for every 20 atoms. A functional without exact exchange, or a high symmetry, can spread out a carrier that the real crystal traps.", "Spin–orbit coupling takes the ground state's density of states at the Fermi level from 0.26 to 0.43 per eV per atom."]}, "run_times": {"this_property": ["Our DFT code, r²SCAN single point with Bader charges (20 atoms, 7×7×7 k-mesh, spin-polarised): 24 s on 16 vCPUs (Intel Xeon)."]}}